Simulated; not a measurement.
{"material": "Fd-3m MgAl₂O₄(110) on P4₂/mnm IrO₂(100)", "what": "A dielectric film's permittivity, and the inverse capacitance of its ideal interface, calculated in r²SCAN+rVV10", "check_against_measurements": "The interface capacitance from this method failed its check against measurements, so it is only an ideal, abrupt interface's and shouldn't be taken for a real device's. On six measured capacitors it did worse than guessing, being about 60 m²/F too low for two of amorphous Al₂O₃, for which sapphire stood in, and from 7 too low to 9 too high for the others. The permittivities were far better than guessing, but also missed the bars that were set beforehand: the static one through a few crystals with soft modes, and the electronic one narrowly.", "cell": {"method": "Both lattices are from r²SCAN+rVV10 in VASP, and the electrode is strained to fit the film. This is the pair's smallest fit, whose faces needn't be those that would grow. The learned potential PET-MAD, with D3's dispersion, relaxed 32 placings and chose the endings and how the two lie. r²SCAN+rVV10 in our DFT code then relaxed the stack to 0.01 eV/Å, within any symmetry that it nearly had, and with the electrode's last 3 Å held where that potential left it. The DFT runs have no spin. It wasn't searched for unstable modes, and nothing tests whether the two would react.", "film": {"bulk_lattice_lengths_A": [8.062, 8.062, 8.062], "atoms": 112, "thickness_between_outer_atoms_A": 23.1, "plane_at_the_interface_before_relaxing": "2 O and 1 Al"}, "electrode": {"bulk_lattice_lengths_A": [4.47, 4.47, 3.159], "atoms": 54, "thickness_between_outer_atoms_A": 12.5, "plane_at_the_interface_before_relaxing": "3 O", "strain_in_the_plane": "+4.2% and +4.1%"}, "shortest_distance_across": "1.87 Å, from the electrode's O to the film's Al"}, "definitions": "The permittivity is along the film's normal. For a film of thickness t, 1/C per area is t/(ε ε₀) plus this one interface's inverse capacitance, and a capacitor's other interface adds its own. t counts from where the film would begin if all its atoms had the density of its middle, and each Å by which that plane is moved into the film adds 11.29/ε m²/F. A negative value only means that the film acts thinner than t. The added oxide thickness is the same quantity in Å of SiO₂. The electrode's imperfect screening is included. A small part of that, the Fermi level's rise within its bands, was worked out from its levels outside the program. Here t counts from 0.39 Å above the electrode's highest atom. Our DFT code's own output counts t from the input's dielectric_boundary, midway between the two sides, and lacks that small part, so it prints another value.", "with_relaxed_ions": {"method": "r²SCAN+rVV10, on 5×3 k-points with 0.15 eV of Gaussian smearing. A charged sheet over the film draws in 3×10¹² electrons per cm², and the values come from a straight line through the potential's change in the film. The ions relax in its field, at 0 K, with the film free along its normal and in shear but clamped in its plane. Constant forces cancel those that the first relaxation left.", "program": "Our DFT code (PAW, 500 eV)", "known_error": "The permittivity was a median of 4% from measurements at room temperature, on 39 crystals, but four of the five measured above 30 came out 18 to 110% too high. The inverse capacitance failed its check, and in trials on about 40 stacks a thicker film, a tighter relaxation or an electrode's finer k-mesh moved it by up to 0.8 m²/F, but for one that then fell into another structure.", "errors_from_the_lines_bend_and_any_leak_alone": {"permittivity": 0.07, "inverse_capacitance_m2_per_F": 0.2}, "static_permittivity": 7.91, "inverse_interface_capacitance_m2_per_F": -0.2, "added_oxide_thickness_A": -0.1}, "with_frozen_ions": {"method": "r²SCAN+rVV10, on 5×3 k-points with 0.15 eV of Gaussian smearing. A charged sheet over the film draws in 3×10¹² electrons per cm², and the values come from a straight line through the potential's change in the film. The ions are frozen.", "program": "Our DFT code (PAW, 500 eV)", "known_error": "The permittivity was 5% too high on average, against 36 measured crystals. This inverse capacitance wasn't compared with measurements. A k-mesh twice as fine moved it by up to 0.3 m²/F on ten electrodes. VASP repeated it within 0.5 on five of the six stacks that had a value in both codes.", "errors_from_the_lines_bend_and_any_leak_alone": {"permittivity": 0.006, "inverse_capacitance_m2_per_F": 0.09}, "electronic_permittivity": 2.94, "inverse_interface_capacitance_m2_per_F": 0.4, "added_oxide_thickness_A": 0.1}, "bulk_crystal": {"method": "The dielectric response of the film's bulk crystal in r²SCAN+rVV10, along the film's normal, at 0 K and in a fixed cell", "program": "our DFT code", "known_error": "Against measurements, the electronic value was 5% too high on average (41 crystals). The static one was a median of 5% off (43), but up to 60% too high where a mode is soft, and over three times too high in rutile.", "pressure_at_this_lattice_GPa": 0.7, "static_permittivity": 7.88, "electronic_permittivity": 2.94}, "structure": {"about": "As relaxed above. The first 112 atoms are the film's.", "cell_in_the_plane_A": [[5.7, 0.0], [0.0, 8.062]], "symbols": "O Al O Mg Mg Al Al O O O O O O Al Al O O Mg Mg Al Al O O O O O O Al Al O O Mg Mg Al Al O O O O O O Al Al O O Mg Mg Al Al O O O O O O Al Al O O Mg Mg Al Al O O O O O O Al Al O O Mg Mg Al Al O O O O O O Al Al O O Mg Mg Al Al O O O O O O Al Al O O Mg Mg Al Al O O O O O Al O O Ir O O Ir O O Ir O O Ir O O Ir O O Ir O O Ir O O Ir O O Ir O O Ir O O Ir O O Ir O O Ir O O Ir O O Ir O O Ir O O Ir O O Ir O", "positions_A": "0.80 0.44 41.71; 0.12 6.96 41.37; 0.05 5.16 41.50; 0.06 1.89 40.53; 2.58 0.02 40.47; 4.38 4.85 40.23; 1.27 4.84 40.09; 1.31 6.70 40.03; 1.49 3.10 40.21; 4.29 6.92 40.42; 4.21 3.07 40.31; 5.59 5.10 38.88; 2.87 4.87 39.17; 2.87 2.89 39.03; -0.03 6.99 38.73; -0.03 0.80 38.77; 2.81 1.02 38.80; 2.81 5.97 37.51; 5.65 3.89 37.38; 1.39 0.97 37.48; 4.23 0.95 37.49; 4.07 2.83 37.49; 4.37 7.11 37.43; 1.56 2.85 37.47; 1.24 7.10 37.37; 2.81 1.05 36.21; -0.05 0.86 36.20; 5.66 7.01 35.98; 2.81 2.96 36.07; 2.81 4.88 35.90; -0.05 5.09 35.86; -0.04 1.95 34.60; 2.80 -0.05 34.62; 4.23 4.98 34.61; 1.38 4.98 34.61; 1.23 6.89 34.58; 1.54 3.07 34.62; 4.38 6.89 34.59; 4.08 3.07 34.62; 5.65 5.08 33.33; 2.81 4.87 33.34; 2.80 2.96 33.19; 5.66 6.99 33.16; -0.05 0.84 33.02; 2.80 1.05 33.03; 2.80 5.98 31.76; 5.65 3.97 31.74; 1.38 0.95 31.75; 4.23 0.95 31.75; 4.07 2.85 31.76; 4.38 7.10 31.74; 1.53 2.85 31.76; 1.23 7.10 31.74; 2.80 1.06 30.48; 5.65 0.84 30.47; -0.05 7.00 30.31; 2.80 2.96 30.33; 2.80 4.87 30.17; 5.65 5.09 30.16; 5.65 1.95 28.89; 2.80 -0.06 28.90; 4.23 4.98 28.89; 1.38 4.98 28.89; 1.22 6.88 28.89; 1.53 3.07 28.90; 4.38 6.88 28.89; 4.08 3.07 28.90; -0.05 5.08 27.61; 2.80 4.87 27.62; 2.80 2.96 27.48; -0.05 6.99 27.46; 5.65 0.83 27.30; 2.80 1.05 27.31; 2.80 5.98 26.04; -0.05 3.98 26.02; 1.38 0.94 26.04; 4.23 0.94 26.04; 4.08 2.86 26.06; 4.38 7.10 26.02; 1.53 2.86 26.06; 1.22 7.10 26.03; 2.81 1.06 24.77; -0.05 0.84 24.76; -0.05 6.99 24.59; 2.81 2.98 24.65; 2.81 4.90 24.43; -0.05 5.07 24.43; -0.04 1.97 23.18; 2.80 7.94 23.23; 4.24 4.99 23.15; 1.38 4.99 23.16; 1.21 6.87 23.18; 1.54 3.08 23.24; 4.40 6.87 23.16; 4.09 3.08 23.24; -0.03 5.05 21.83; 2.81 4.86 21.84; 2.83 2.93 21.88; 5.65 6.96 21.66; 5.61 0.89 21.56; 2.80 1.02 21.69; 2.74 6.11 20.26; 0.03 3.94 20.21; 1.36 0.93 20.42; 4.15 0.85 20.48; 4.13 2.80 20.50; 4.34 7.13 20.36; 1.58 2.76 20.54; 1.27 7.23 20.46; 3.07 1.19 18.98; 2.88 3.01 19.16; 1.47 4.02 18.58; 1.61 3.96 6.00; 3.03 2.95 6.94; 2.82 4.83 7.74; 1.80 2.09 8.12; 0.21 2.98 9.02; 4.30 3.85 9.88; 1.45 3.85 10.28; 3.07 2.99 11.13; 2.80 4.81 11.97; 1.86 2.13 12.40; 0.22 2.99 13.24; 4.29 3.84 14.08; 1.44 3.85 14.51; 3.07 2.97 15.36; 2.80 4.81 16.16; 1.85 2.12 16.66; 0.23 3.01 17.46; 4.26 3.96 18.34; 3.51 1.27 6.00; 4.93 0.27 6.94; 4.72 2.14 7.74; 3.70 7.46 8.12; 2.11 0.29 9.03; 0.50 1.17 9.88; 3.35 1.17 10.28; 4.97 0.30 11.13; 4.70 2.13 11.97; 3.76 7.50 12.40; 2.12 0.30 13.23; 0.50 1.17 14.07; 3.34 1.17 14.51; 4.97 0.32 15.34; 4.69 2.11 16.22; 3.75 7.56 16.60; 2.10 0.28 17.48; 0.54 1.22 18.52; 5.41 6.65 6.00; 1.13 5.64 6.94; 0.92 7.51 7.74; 5.60 4.77 8.12; 4.01 5.67 9.03; 2.39 6.54 9.88; 5.25 6.54 10.28; 1.17 5.67 11.14; 0.91 7.50 11.97; 5.66 4.82 12.41; 4.02 5.67 13.24; 2.39 6.54 14.07; 5.24 6.55 14.50; 1.16 5.68 15.33; 0.89 7.50 16.18; 5.63 4.82 16.57; 3.98 5.72 17.34; 2.48 6.54 18.26"}, "notes_on_the_results": {"warnings": ["At the interface, 1 O of the film's atoms lost at least half of their bonds within it."]}, "run_times": ["structure search with the learned potential PET-MAD and D3 (166 atoms): 555 s on 16 vCPUs (AMD EPYC).", "r²SCAN+rVV10 relaxation of the stack in our DFT code (166 atoms): 219 s on 32 vCPUs (AMD EPYC).", "r²SCAN+rVV10 gating of the stack with frozen ions in our DFT code (166 atoms): 829 s on 16 vCPUs (AMD EPYC).", "r²SCAN+rVV10 gating of the stack with relaxed ions in our DFT code (166 atoms): 1,391 s on 32 vCPUs (AMD EPYC).", "r²SCAN+rVV10 dielectric response of the bulk crystal in our DFT code (14 atoms): 46 s on 16 vCPUs (AMD EPYC)."]}